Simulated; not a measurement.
{"formula": "HfRh4", "space_group": "I4/m", "property": "relaxed structure and formation energy", "method": {"name": "r²SCAN", "program": "dft", "known_error": "On alloys and other crystals with few anions or none in our tests, it missed measured formation enthalpies by 0.05 eV per atom and volumes by 1.5% on average. Its competing phases and elements may have used any of our builds. Put on one zero, their energies agreed within 0.13 meV per atom in nine of ten, but about one magnetic run in fifty ended in another state."}, "notes": ["A learned potential took the relaxation's first steps, and DFT finished it. No distortion of lower symmetry was looked for, except any that an order of spins or orbitals brings, so the crystal may be unstable against one.", "The values with spin–orbit coupling rest on a further run, with no atom moved. All the others leave it out.", "The hull is built from a list of measured and predicted phases of these elements, in the same method. Most of those were relaxed by a learned potential and then loosely by DFT, which in a few left the potential's cell as it was.", "In our tests the cohesive energies of 22 transition metals missed by 0.4 eV per atom on average, and a compound carries its elements' errors in proportion.", "The states at the Fermi level are averaged over about 0.1 eV.", "The formation energy is relative to hcp Hf and fcc Rh.", "Our list of phases has no other structure of this formula, so none was compared."], "structure": {"cell": {"a": 6.144, "c": 3.943}, "sites": [["Hf", "2a", 0, 0, 0], ["Rh", "8h", 0.1928, 0.3997, 0]], "relaxed_in": "r²SCAN", "before_relaxation": {"source": "a calculated one from the Alexandria database", "space_group": "I4/m", "cell": {"a": 6.197, "c": 3.973}, "sites": [["Hf", "2a", 0, 0, 0], ["Rh", "8h", 0.1942, 0.3994, 0]]}}, "values": {"formation_energy_eV_per_atom": -0.526, "energy_above_hull_meV_per_atom": 97, "cohesive_energy_eV_per_atom": 6.15, "band_gap_eV": 0.0, "states_at_fermi_level_per_eV_per_atom": 0.72, "unenhanced_sommerfeld_coefficient_mJ_per_K2_per_mol_of_atoms": 1.7, "density_g_per_cm3": 13.17, "volume_Å3_per_atom": 14.88, "magnetic_order": "none", "formation_energy_with_spin_orbit_eV_per_atom": -0.529, "band_gap_with_spin_orbit_eV": 0.0, "states_at_fermi_level_with_spin_orbit_per_eV_per_atom": 0.74, "dimensions_of_bonding": 3, "is_polar": false, "nearest_neighbours_Å": {"Rh–Rh": 2.67, "Hf–Rh": 2.73}, "neighbours": {"Hf": "12 Rh (4 at 2.73 and 8 at 2.80 Å) [cuboctahedron]", "Rh": "9 Rh at 2.67 to 2.81 Å and 3 Hf (1 at 2.73 and 2 at 2.80 Å) [cuboctahedron]"}, "shortest_distances_of_other_pairs_Å": {"Hf–Hf": 3.94}, "lowest_mixture_of_other_formulas": [{"formula": "HfRh3", "space_group": "Pm-3m", "share_of_atoms": 0.8, "formation_energy_eV_per_atom": -0.779, "structure_is_from": "the Materials Project"}, {"formula": "Rh", "share_of_atoms": 0.2}], "energy_above_that_mixture_meV_per_atom": 97}, "notes_on_the_results": {"notes": ["No lower state came from starting with parallel or opposed spins."]}, "run_times": {"relaxation_and_ground_state": ["The learned potential PET-MAD, first guess at the structure, which DFT may not use (5 atoms): 10 s on 4 vCPUs (AMD EPYC).", "r²SCAN single point, 11 runs: from 6 s (5 atoms, 384 k-points, light settings) to 38 s (10 atoms, 192 k-points, spin-polarised, light settings) on 4 vCPUs (Intel Xeon), summing to 3.1 min.", "r²SCAN relaxation (5 atoms, 500 k-points, 5 steps): 16 s on 4 vCPUs (Intel Xeon).", "r²SCAN relaxation (5 atoms, 1,215 k-points, 4 steps): 9 s on 16 vCPUs (Intel Xeon).", "r²SCAN single point with band energies (5 atoms, 640 k-points, bands at 411 k-points): 26 s on 4 vCPUs (Intel Xeon).", "r²SCAN single point with density of states (5 atoms, 360 k-points, 2,880-point k-mesh for the density of states): 22 s on 4 vCPUs (Intel Xeon).", "r²SCAN+SOC single point with density of states (5 atoms, 360 k-points, 2,880-point k-mesh for the density of states): 16 s on 16 vCPUs (AMD EPYC).", "Together these used 24 vCPU-minutes."]}}